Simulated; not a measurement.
{"formula": "Ce3TaO6Br3", "space_group": "P6_3/m", "property": "relaxed structure and formation energy", "method": {"name": "r²SCAN+U (U = 1 eV on Ce)", "program": "dft", "known_error": "On oxides and halides of Ce and uranium in our tests, it missed measured formation enthalpies by 0.04 eV per atom on average."}, "notes": ["A learned potential took the relaxation's first steps, and DFT finished it. No distortion of lower symmetry was looked for, except any that an order of spins or orbitals brings, so the crystal may be unstable against one.", "The values with spin–orbit coupling rest on a further run, with no atom moved and the spins started along c. All the others leave it out.", "The hull is built from a list of measured and predicted phases of these elements, in the same method. Most of those were relaxed by a learned potential and then loosely by DFT, which in a few left the potential's cell as it was.", "The energies of the metals with a U, and of O₂, F₂ and Cl₂, each have a shift that is fitted to measured formation enthalpies.", "The states at the Fermi level are averaged over about 0.1 eV.", "Our list of phases has no other structure of this formula, so none was compared.", "The electrons with a U may settle in several states, and this is the lowest that a search found in this cell. The moment on Ce is the spin alone, without the orbital moment, which opposes the spin and is usually larger.", "The formation energy isn't corrected for spin–orbit coupling.", "r²SCAN+U can choose the wrong magnetic order, or give one to a crystal that really has none."], "caution": "Some of these results are doubtful; see the notes after them.", "structure": {"cell": {"a": 9.55, "c": 5.521}, "sites": [["Ce", "6h", 0.4198, 0.0831, 0.25], ["Ta", "2c", "1/3", "2/3", 0.25], ["O", "12i", 0.1571, 0.5297, 0.018], ["Br", "6h", 0.0485, 0.8039, 0.25]], "relaxed_in": "r²SCAN+U (U = 1 eV on Ce)", "before_relaxation": {"source": "a guess, made by putting other elements into another crystal's structure, and relaxing or resizing it with learned potentials", "space_group": "P6_3/m", "cell": {"a": 9.546, "c": 5.522}, "sites": [["Ce", "6h", 0.4181, 0.0807, 0.25], ["Ta", "2c", "1/3", "2/3", 0.25], ["O", "12i", 0.1569, 0.5288, 0.0184], ["Br", "6h", 0.0471, 0.8034, 0.25]]}}, "values": {"formation_energy_eV_per_atom": -3.23, "energy_above_hull_meV_per_atom": 0, "band_gap_eV": 0.0, "states_at_fermi_level_per_eV_per_atom": 1.07, "unenhanced_sommerfeld_coefficient_mJ_per_K2_per_mol_of_atoms": 2.51, "density_g_per_cm3": 7.14, "volume_Å3_per_atom": 16.77, "magnetic_order": "ferromagnetic", "kind_of_order_is_decided_in_this_method": false, "net_moment_μB_per_formula_unit": 2.0, "band_gap_with_spin_orbit_eV": 0.0, "states_at_fermi_level_with_spin_orbit_per_eV_per_atom": 1.07, "dimensions_of_bonding": 3, "is_polar": false, "nearest_neighbours_Å": {"Ta–O": 2.0, "Ce–O": 2.28, "O–Br": 3.15}, "neighbours": {"Ce": "6 O (2 at 2.28, 2 at 2.46 and 2 at 2.83 Å) and 4 Br (2 at 3.16 and 2 at 3.20 Å) [1 more Br at 3.98 Å]", "Ta": "6 O at 2.00 Å [TaO₆ trigonal prism]", "O": "1 Ta at 2.00 Å and 3 Ce (1 at 2.28, 1 at 2.46 and 1 at 2.83 Å)", "Br": "4 O (2 at 3.15 and 2 at 3.19 Å) and 4 Ce (2 at 3.16 and 2 at 3.20 Å)"}, "shortest_distances_of_other_pairs_Å": {"Ce–Ta": 3.64, "Ce–Ce": 3.86}, "lowest_mixture_of_other_formulas": [{"formula": "CeTa3O9", "space_group": "P2_1/m", "share_of_atoms": 0.333, "formation_energy_eV_per_atom": -3.409, "structure_is_by_analogy": true}, {"formula": "CeO2", "space_group": "Fm-3m", "share_of_atoms": 0.231, "formation_energy_eV_per_atom": -3.768, "structure_is_from": "the Materials Project"}, {"formula": "CeOBr", "space_group": "P4/nmm", "share_of_atoms": 0.231, "formation_energy_eV_per_atom": -3.305, "structure_is_from": "the Materials Project"}, {"formula": "CeBr3", "space_group": "P6_3/m", "share_of_atoms": 0.205, "formation_energy_eV_per_atom": -2.246, "structure_is_from": "the Materials Project"}], "energy_above_that_mixture_meV_per_atom": -1}, "notes_on_the_results": {"notes": ["Through its 6 O and 4 Br, Ce shares faces with 4 Ce, edges with 4 Ce and 3 Ta, and corners with 4 Ce. Through its 6 O, Ta shares edges with 9 Ce.", "The formation energy is relative to Ce's fitted energy, bcc Ta, O₂'s fitted energy and solid Br₂.", "The relaxed crystal is itself among the listed phases, one built by analogy with a form of Ce₃TaO₆Cl₃.", "The magnetic order is undecided, since the lowest states are too close to rank with confidence.", "Occupations of the f shells' natural orbitals, out of 1 for each spin, with U = 1 eV on Ce: Ce, majority 0.68, 0.06, 0.05, 0.02 × 2, 0.01 × 2 and minority 0.05, 0.04, 0.02 × 2, 0.01 × 3.", "Any gap is under 0.05 eV. Its Fermi level lies less than 0.1 eV below a gap of about 1.3 eV, with 2 holes between them for every 26 atoms.", "The crystal comes out as a metal with its U, which suits insulators: a U favours moments, and an order of charges or orbitals that would open a gap can be missed."]}, "run_times": {"relaxation_and_ground_state": ["The learned potential PET-MAD, first guess at the structure, which DFT may not use (26 atoms): 8 s on 4 vCPUs (AMD EPYC).", "r²SCAN+U single point, 5 runs (26 atoms): from 79 s (16 k-points, spin-polarised, light settings) to 4.8 min (45 k-points, spin-polarised) on 4 vCPUs (Intel Xeon), summing to 12 min.", "r²SCAN+U single point, 15 runs (spin-polarised): from 51 s (26 atoms, 72 k-points, light settings) to 24 min (52 atoms, 135 k-points) on 16 vCPUs, summing to 2.5 h.", "r²SCAN+U single point, 3 runs (spin-polarised): from 17 min (52 atoms, 48 k-points, light settings) to 62 min (26 atoms, 270 k-points) on 32 vCPUs (Intel Xeon), summing to 1.7 h.", "r²SCAN+U search for the lowest filling of the orbitals, 2 runs (26 atoms, 12 k-points, spin-polarised, light settings): 78 s to 2.0 min each on 4 vCPUs (Intel Xeon).", "r²SCAN+U relaxation, 2 runs (26 atoms, spin-polarised): 6.3 min (270 k-points, 2 steps) and 8.4 min (112 k-points, 7 steps) on 16 vCPUs (Intel Xeon).", "r²SCAN+U single point, with its SCF unconverged, 3 runs (spin-polarised): from 12 min (52 atoms, 48 k-points, light settings) to 24 min (26 atoms, 270 k-points) on 16 vCPUs (Intel Xeon), summing to 50 min.", "r²SCAN+U single point with band energies, 2 runs (26 atoms, 270 k-points, spin-polarised): 3.0 min (bands at 38 k-points) and 5.0 min (bands at 91 k-points) on 16 vCPUs (Intel Xeon).", "r²SCAN+U single point with density of states (26 atoms, 54 k-points, 432-point k-mesh for the density of states, spin-polarised): 2.0 min on 16 vCPUs (Intel Xeon).", "r²SCAN+U+SOC single point with density of states (26 atoms, 54 k-points, 432-point k-mesh for the density of states): 14 min on 16 vCPUs (AMD EPYC).", "Together these used 118 vCPU-hours."]}}